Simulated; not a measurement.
{"formula": "In2GaAlS4", "space_group": "I-4", "property": "effective masses", "method": {"name": "r²SCAN+rVV10 without spin–orbit coupling or phonons, as the bare bands' conductivity masses, averaged over each edge's carriers at 300 K", "program": "The DFT code and BoltzTraP2 26.3.1", "known_error": "In our tests against HSE06 with spin–orbit coupling, r²SCAN's mean masses were 8% off for the electrons of 12 semiconductors and 13% off for the holes of nine, which were mostly too light."}, "notes": ["A carrier's mass is the harmonic mean over directions.", "The distance to the next band is the least at one k-point, among the states within 0.1 eV of the edge.", "Spin–orbit coupling on its heavy atoms can change the masses markedly.", "Coordinates of k are in the reciprocal axes of the conventional cell.", "The remaining notes are on the crystal's structure and ground state.", "The gap in r²SCAN+rVV10 is typically 20 to 30% too narrow, by our tests."], "values": {"electron_mass_mₑ": 0.4, "electron_masses_by_direction_mₑ": {"in the ab plane": 0.37, "along c": 0.47}, "electron_density_of_states_mass_mₑ": 1.0, "effective_density_of_conduction_states_at_300_K_per_cm3": 2.5e+19, "conduction_bottom_at": "near k = (0.52, 0.01, 0.01)", "distance_to_the_next_conduction_band_eV": 0.53, "hole_mass_mₑ": 0.55, "hole_masses_by_direction_mₑ": {"in the ab plane": 0.67, "along c": 0.41}, "hole_density_of_states_mass_mₑ": 0.86, "effective_density_of_valence_states_at_300_K_per_cm3": 2e+19, "valence_top_at": "near k = (0, 0, 0.8)", "distance_to_the_next_valence_band_eV": 0.38}, "structure": {"cell": {"a": 6.903, "c": 8.085}, "sites": [["In", "2a", 0, 0, 0], ["In", "2c", 0, 0.5, 0.25], ["Ga", "2b", 0, 0, 0.5], ["Al", "2d", 0, 0.5, 0.75], ["S", "8g", 0.156, 0.2509, 0.6274]], "relaxed_in": "r²SCAN+rVV10", "starting_structure": "a calculated one from the Alexandria database"}, "ground_state": {"method": "r²SCAN+rVV10", "program": "dft", "energy_above_hull_meV_per_atom": 147, "magnetic_order": "none"}, "run_times": {"this_property": ["r²SCAN+rVV10 single point with band energies, 2 runs (8 atoms, 4×4×4 k-mesh): 6 s (bands at 1 k-point) and 11 s (bands at 46 k-points) on 4 vCPUs (AMD EPYC).", "r²SCAN+rVV10 single point with band energies, 5 runs (8 atoms, 4×4×4 k-mesh): from 9 s (bands at 264 k-points) to 13 s (bands at 320 k-points) on 16 vCPUs (AMD EPYC), summing to 53 s.", "BoltzTraP2, band interpolation and Boltzmann transport (8 atoms, 3 bands, 799 irreducible k-points): 37 s on 4 vCPUs (AMD EPYC).", "Together these used 18 vCPU-minutes."]}}